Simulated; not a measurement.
{"formula": "LaFe4Sb12", "space_group": "Im-3", "property": "magnetic ground state among collinear orders", "method": {"name": "r²SCAN", "program": "dft", "known_error": "On metals of V to Ni other than oxides and halides in our tests, it told rightly whether a magnet has a net moment or is an antiferromagnet in 82 of 96, made strong magnets' net moments 14% too large on average, and gave moments to 13 of 22 that have no magnetic order. Its competing phases and elements may have used one too. Put on one zero, their energies agreed within 0.13 meV per atom in nine of ten, but about one magnetic run in fifty ended in another state."}, "notes": ["The moments are spins alone, and a site's is that within a sphere whose radius is about 0.4 of its atom's shortest bond.", "The values with spin–orbit coupling rest on a further run, with no atom moved and the spins started along c. All the others leave it out.", "r²SCAN puts the magnetic metals Cr, Fe and Co too low in energy beside many of their compounds, so one that has been made can seem unstable, most of all where that element is among its competing phases.", "r²SCAN can give a metal moments that are too large, or that the real one lacks, and can choose the wrong order."], "caution": "Some of these results are doubtful; see the notes after them.", "values": {"magnetic_order": "antiferromagnetic", "kind_of_order_is_decided_in_this_method": true, "net_moment_μB_per_formula_unit": 0.0, "site_moments_μB": {"Fe": [1.13, -1.13]}, "with_spin_orbit": {"sizes_of_spin_moments_μB": {"Fe": 1.14}}, "without_it_on_the_same_k_points": {"sizes_of_spin_moments_μB": {"Fe": 1.14}}, "list_of_orders": [{"order": "the ground state's order (spins opposed in all of the Fe–Fe pairs at 4.57 Å)", "energy_meV_per_magnetic_atom": -12.7}, {"order": "spins opposed in 1/3 of the Fe–Fe pairs at 4.57 Å (0.9 μB on Fe)", "energy_meV_per_magnetic_atom": -5.5}, {"order": "spins opposed in half of the Fe–Fe pairs at 4.57 Å (0.8 μB on Fe)", "energy_meV_per_magnetic_atom": -5.2}, {"order": "parallel spins (0.5 μB on Fe)", "energy_meV_per_magnetic_atom": 0}]}, "structure": {"cell": {"a": 9.173}, "sites": [["La", "2a", 0, 0, 0], ["Fe", "8c", 0.25, 0.25, 0.25], ["Sb", "24g", 0, 0.1614, 0.3364]], "relaxed_in": "r²SCAN", "starting_structure": "a calculated one from the Materials Project"}, "measured": ["Measurements find no magnetic order (quoted by a paper on the web site ir.library.osaka-u.ac.jp)."], "ground_state": {"method": "r²SCAN", "program": "dft", "energy_above_hull_meV_per_atom": 46}, "notes_on_the_results": {"notes": ["By their coarse meshes of k-points, the list's energies can be several meV off.", "Spins are opposed in all of the Fe–Fe pairs at 4.59 Å and in none at 6.49 Å. The spins form alternating (111) layers, 2.6 Å apart.", "This is the lowest state found from 11 collinear starts. The list's distances and energies, per Fe, are from rougher runs with fewer k-points, on the structure relaxed from parallel spins. With the two compared states relaxed and with the full k-points, this state lies 16.5 meV per Fe below parallel spins. The list leaves out further states, from +2.6 up."]}}